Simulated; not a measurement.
{"formula": "Cs2MnGaS4", "space_group": "Fddd", "property": "effective masses", "method": {"name": "r²SCAN+rVV10 without spin–orbit coupling or phonons, as the bare bands' conductivity masses, averaged over each edge's carriers at 300 K", "program": "The DFT code and BoltzTraP2 26.3.1", "known_error": "We have no test on magnets or on bands as narrow as its holes', whose masses depend strongly on the functional, and whose real carriers often hop as small polarons."}, "notes": ["A carrier's mass is the harmonic mean over directions.", "The distance to the next band is the least at one k-point, among the states within 0.1 eV of the edge.", "The masses are averaged over magnetic domains.", "The moments are held in their order, which a real crystal may have lost at 300 K. Another order, even of nearly the same energy, can halve or double a heavy mass.", "Values are capped at 50 mₑ. A heavier mass is only rough, and the interpolation's noise can make it far too light.", "The remaining notes are on the crystal's structure and ground state.", "Without a U, the gap in r²SCAN+rVV10 of a compound with moments on an open d shell can be several times too narrow.", "r²SCAN+rVV10 can choose the wrong magnetic order, or give one to a crystal that really has none."], "caution": "Some of these results are doubtful; see the notes after them.", "structure": {"origin_choice": 2, "cell": {"a": 5.907, "b": 13.925, "c": 23.661}, "sites": [["Cs", "16g", 0.125, 0.125, 0.3009], ["Mn", "8a", 0.125, 0.125, 0.125], ["Ga", "8b", 0.125, 0.125, 0.625], ["S", "32h", 0.1266, 0.2785, 0.4218]], "relaxed_in": "r²SCAN+rVV10", "starting_structure": "a calculated one from the Alexandria database"}, "values": {"electron_mass_mₑ": 1.4, "electron_masses_by_direction_mₑ": {"along c": 1.1, "along a": 1.4, "along b": 2.1}, "electron_density_of_states_mass_mₑ": 2.1, "effective_density_of_conduction_states_at_300_K_per_cm3": 7.5e+19, "distance_to_the_next_conduction_band_of_its_spin_eV": 0.29, "hole_mass_mₑ": 4.3, "hole_masses_by_direction_mₑ": {"along b": 1.8, "along a": 7.1, "along c": "over 50"}, "hole_density_of_states_mass_mₑ": 5.4, "effective_density_of_valence_states_at_300_K_per_cm3": 3.2e+20, "distance_to_the_next_valence_band_of_its_spin_eV": 0.0}, "ground_state": {"method": "r²SCAN+rVV10", "program": "dft", "energy_above_hull_meV_per_atom": 68, "magnetic_order": "antiferromagnetic"}, "notes_on_the_results": {"notes": ["Holes: 1.83 mₑ along b, 7.13 along a and 120 along c, with a harmonic mean of 4.32. Their density-of-states mass, with all bands and valleys, is 5.44 mₑ. At the edge's own wavevector, the next band of its spin lies 0.03 eV lower. Among the states within 0.1 eV of the edge, that vertical distance falls to zero.", "The gap of these bands, 0.31 eV, is well under HSE06's, 1.11, but HSE06 can overstate the gaps of such compounds, so either may be the nearer.", "The real crystal may be a metal, without these band edges.", "The magnetic cell is twice as large as the crystal's primitive cell. That folds the bands, so the next band can be the same one, brought from another wavevector."]}, "run_times": {"this_property": ["r²SCAN+rVV10 single point with band energies, 5 runs (32 atoms, 180 k-points, spin-polarised): from 3.9 min (bands at 37 k-points) to 14 min (bands at 320 k-points) on 16 vCPUs (Intel Xeon), summing to 48 min.", "BoltzTraP2, band interpolation and Boltzmann transport (32 atoms, 12 bands, 552 irreducible k-points): 4 s on 4 vCPUs (Intel Xeon).", "Together these used 13 vCPU-hours."]}}